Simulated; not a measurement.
{"series": "Responses to fields and strains: Fluorite oxides with 2 Gd on cation sites and 1 anion vacancy, in a cell of 32 formula units, as a (111) film at +3% strain", "what_changes": "the host", "about": "These values are gathered from the members' own records, and the series may have further members that aren't given here. A pair of members is compared in the methods that have both. The methods disagree on it if two put it in opposite orders, each by more than any stated margin, and it's otherwise too close to tell if one is within that margin. Signs are counted likewise. A percentage is null where the mean size is within the margin. Agreement between methods doesn't show that they're right.", "quantities": [{"quantity": "the polar phase's static permittivity normal to the film", "methods_and_checks": ["DFT, for one domain at 0 K, from structures that the learned potential PET-MAD proposed. Each functional has its own relaxations. Against measurements, the static permittivity of stress-free cells in r²SCAN+rVV10 had errors of −31 to +145% (8 values) in HfO2 and its alloys and −11 to +27% (6 values) in ZrO2 and its alloys."], "members": [{"member": "Hf0.5Zr0.5O2", "note": "In r²SCAN the polar cell lies 26% of the way from the pure phase to the tetragonal phase, so its piezoelectric constants can be far from an undistorted one's.", "r²SCAN+rVV10": 28.6, "r²SCAN": 31.4, "PBEsol": 30.9, "LDA": 28.1}, {"member": "HfO2", "r²SCAN+rVV10": 24.9, "r²SCAN": 26.8, "PBEsol": 26.9, "LDA": 24.9}, {"member": "ZrO2", "note": "No value in r²SCAN+rVV10. It relaxed to a structure nearer to the tetragonal phase."}], "agreement": {"margin": 0.3, "all methods": {"on_each_member's_sign": {"agree": 2, "disagree": 0}, "on_each_pair's_order": {"agree": 1, "disagree": 0}}, "r²SCAN against r²SCAN+rVV10": {"on_each_member's_sign": {"agree": 2, "disagree": 0}, "on_each_pair's_order": {"agree": 1, "disagree": 0}, "mean_difference": 2.35, "mean_absolute_difference_as_percent_of_the_mean_size": 8.8, "mean_absolute_difference_in_changes_between_members_as_percent_of_their_mean_size": 24.3}, "PBEsol against r²SCAN+rVV10": {"on_each_member's_sign": {"agree": 2, "disagree": 0}, "on_each_pair's_order": {"agree": 1, "disagree": 0}, "mean_difference": 2.15, "mean_absolute_difference_as_percent_of_the_mean_size": 8.0, "mean_absolute_difference_in_changes_between_members_as_percent_of_their_mean_size": 8.1}, "LDA against r²SCAN+rVV10": {"on_each_member's_sign": {"agree": 2, "disagree": 0}, "on_each_pair's_order": {"agree": 1, "disagree": 0}, "mean_difference": -0.25, "mean_absolute_difference_as_percent_of_the_mean_size": 0.9, "mean_absolute_difference_in_changes_between_members_as_percent_of_their_mean_size": 13.5}}}, {"quantity": "the polar phase's e33, in C/m²", "methods_and_checks": ["DFT, for one domain at 0 K, from structures that the learned potential PET-MAD proposed. Each functional has its own relaxations. Signs are for an axis along the polarisation, as counted from the fluorite structure. This quantity wasn't checked against measurements in HfO2 or ZrO2."], "members": [{"member": "Hf0.5Zr0.5O2", "note": "In r²SCAN the polar cell lies 26% of the way from the pure phase to the tetragonal phase, so its piezoelectric constants can be far from an undistorted one's.", "r²SCAN+rVV10": -2.12, "r²SCAN": -2.6, "PBEsol": -2.18, "LDA": -1.83}, {"member": "HfO2", "r²SCAN+rVV10": -2.19, "r²SCAN": -3.13, "PBEsol": -2.17, "LDA": -1.8}, {"member": "ZrO2", "note": "No value in r²SCAN+rVV10. It relaxed to a structure nearer to the tetragonal phase."}], "agreement": {"margin": 0.015, "all methods": {"on_each_member's_sign": {"agree": 2, "disagree": 0}, "on_each_pair's_order": {"agree": 0, "disagree": 1}}, "r²SCAN against r²SCAN+rVV10": {"on_each_member's_sign": {"agree": 2, "disagree": 0}, "on_each_pair's_order": {"agree": 1, "disagree": 0}, "mean_difference": -0.71, "mean_absolute_difference_as_percent_of_the_mean_size": 32.9, "mean_absolute_difference_in_changes_between_members_as_percent_of_their_mean_size": 657.1}, "PBEsol against r²SCAN+rVV10": {"on_each_member's_sign": {"agree": 2, "disagree": 0}, "on_each_pair's_order": {"agree": 0, "disagree": 0, "too_close_to_tell": 1}, "mean_difference": -0.02, "mean_absolute_difference_as_percent_of_the_mean_size": 1.9, "mean_absolute_difference_in_changes_between_members_as_percent_of_their_mean_size": 114.3}, "LDA against r²SCAN+rVV10": {"on_each_member's_sign": {"agree": 2, "disagree": 0}, "on_each_pair's_order": {"agree": 0, "disagree": 1}, "mean_difference": 0.34, "mean_absolute_difference_as_percent_of_the_mean_size": 15.8, "mean_absolute_difference_in_changes_between_members_as_percent_of_their_mean_size": 142.9}}}, {"quantity": "the polar phase's d33 with its plane clamped, in pm/V", "methods_and_checks": ["DFT, for one domain at 0 K, from structures that the learned potential PET-MAD proposed. Each functional has its own relaxations. Signs are for an axis along the polarisation, as counted from the fluorite structure. This quantity wasn't checked against measurements in HfO2 or ZrO2."], "members": [{"member": "Hf0.5Zr0.5O2", "note": "In r²SCAN the polar cell lies 26% of the way from the pure phase to the tetragonal phase, so its piezoelectric constants can be far from an undistorted one's.", "r²SCAN+rVV10": 1.26, "r²SCAN": 2.29, "PBEsol": 2.16, "LDA": 2.3}, {"member": "HfO2", "r²SCAN+rVV10": 0.42, "r²SCAN": 0.18, "PBEsol": 1.0, "LDA": 1.49}, {"member": "ZrO2", "note": "No value in r²SCAN+rVV10. It relaxed to a structure nearer to the tetragonal phase."}], "agreement": {"margin": 0.05, "all methods": {"on_each_member's_sign": {"agree": 2, "disagree": 0}, "on_each_pair's_order": {"agree": 1, "disagree": 0}}, "r²SCAN against r²SCAN+rVV10": {"on_each_member's_sign": {"agree": 2, "disagree": 0}, "on_each_pair's_order": {"agree": 1, "disagree": 0}, "mean_difference": 0.395, "mean_absolute_difference_as_percent_of_the_mean_size": 75.6, "mean_absolute_difference_in_changes_between_members_as_percent_of_their_mean_size": 151.2}, "PBEsol against r²SCAN+rVV10": {"on_each_member's_sign": {"agree": 2, "disagree": 0}, "on_each_pair's_order": {"agree": 1, "disagree": 0}, "mean_difference": 0.74, "mean_absolute_difference_as_percent_of_the_mean_size": 88.1, "mean_absolute_difference_in_changes_between_members_as_percent_of_their_mean_size": 38.1}, "LDA against r²SCAN+rVV10": {"on_each_member's_sign": {"agree": 2, "disagree": 0}, "on_each_pair's_order": {"agree": 1, "disagree": 0}, "mean_difference": 1.05, "mean_absolute_difference_as_percent_of_the_mean_size": 125.6, "mean_absolute_difference_in_changes_between_members_as_percent_of_their_mean_size": 3.6}}}, {"quantity": "the tetragonal phase's static permittivity normal to the film, with its fourfold axis at about 55° to the film's normal", "methods_and_checks": ["DFT, for one domain at 0 K, from structures that the learned potential PET-MAD proposed. Each functional has its own relaxations. Against measurements, the static permittivity of stress-free cells in r²SCAN+rVV10 had errors of −31 to +145% (8 values) in HfO2 and its alloys and −11 to +27% (6 values) in ZrO2 and its alloys."], "members": [{"member": "Hf0.5Zr0.5O2", "note": "In every method the tetragonal cell has distorted with the cell's own period, and only 15 to 23% of the Hf and Zr that could have eight bonds keep them. That can halve its permittivity.", "r²SCAN+rVV10": 23.6, "r²SCAN": 24.1, "PBEsol": 24.9, "LDA": 23.4}, {"member": "HfO2", "note": "In every method the tetragonal cell has distorted with the cell's own period, and only 19 to 23% of the Hf and Zr that could have eight bonds keep them. That can halve its permittivity.", "r²SCAN+rVV10": 22.8, "r²SCAN": 23.7, "PBEsol": 24.1, "LDA": 22.2}, {"member": "ZrO2", "note": "In every method the tetragonal cell has distorted with the cell's own period, and only 23 to 27% of the Hf and Zr that could have eight bonds keep them. That can halve its permittivity.", "r²SCAN+rVV10": 25.5, "r²SCAN": 27.6, "PBEsol": 27.5, "LDA": 24.7}], "agreement": {"margin": 0.2, "all methods": {"on_each_member's_sign": {"agree": 3, "disagree": 0}, "on_each_pair's_order": {"agree": 3, "disagree": 0}}, "r²SCAN against r²SCAN+rVV10": {"on_each_member's_sign": {"agree": 3, "disagree": 0}, "on_each_pair's_order": {"agree": 3, "disagree": 0}, "mean_difference": 1.17, "mean_absolute_difference_as_percent_of_the_mean_size": 4.9, "mean_absolute_difference_in_changes_between_members_as_percent_of_their_mean_size": 59.3}, "PBEsol against r²SCAN+rVV10": {"on_each_member's_sign": {"agree": 3, "disagree": 0}, "on_each_pair's_order": {"agree": 3, "disagree": 0}, "mean_difference": 1.53, "mean_absolute_difference_as_percent_of_the_mean_size": 6.4, "mean_absolute_difference_in_changes_between_members_as_percent_of_their_mean_size": 25.9}, "LDA against r²SCAN+rVV10": {"on_each_member's_sign": {"agree": 3, "disagree": 0}, "on_each_pair's_order": {"agree": 3, "disagree": 0}, "mean_difference": -0.533, "mean_absolute_difference_as_percent_of_the_mean_size": 2.2, "mean_absolute_difference_in_changes_between_members_as_percent_of_their_mean_size": 22.2}}}, {"quantity": "the monoclinic phase's static permittivity normal to the film, with its long axis (when stress-free) at about 55° to the film's normal, its twofold axis at about 55° to the film's normal and the normal within its obtuse angle", "methods_and_checks": ["DFT, for one domain at 0 K, from structures that the learned potential PET-MAD proposed. Each functional has its own relaxations. Against measurements, the static permittivity of stress-free cells in r²SCAN+rVV10 had errors of −31 to +145% (8 values) in HfO2 and its alloys and −11 to +27% (6 values) in ZrO2 and its alloys."], "members": [{"member": "Hf0.5Zr0.5O2", "r²SCAN+rVV10": 19.6, "r²SCAN": 19.9, "PBEsol": 20.4, "LDA": 19.4}, {"member": "HfO2", "r²SCAN+rVV10": 18.4, "r²SCAN": 18.7, "PBEsol": 19.3, "LDA": 18.4}, {"member": "ZrO2", "r²SCAN+rVV10": 21.1, "r²SCAN": 21.5, "PBEsol": 21.9, "LDA": 20.6}], "agreement": {"margin": 0.2, "all methods": {"on_each_member's_sign": {"agree": 3, "disagree": 0}, "on_each_pair's_order": {"agree": 3, "disagree": 0}}, "r²SCAN against r²SCAN+rVV10": {"on_each_member's_sign": {"agree": 3, "disagree": 0}, "on_each_pair's_order": {"agree": 3, "disagree": 0}, "mean_difference": 0.333, "mean_absolute_difference_as_percent_of_the_mean_size": 1.7, "mean_absolute_difference_in_changes_between_members_as_percent_of_their_mean_size": 3.7}, "PBEsol against r²SCAN+rVV10": {"on_each_member's_sign": {"agree": 3, "disagree": 0}, "on_each_pair's_order": {"agree": 3, "disagree": 0}, "mean_difference": 0.833, "mean_absolute_difference_as_percent_of_the_mean_size": 4.2, "mean_absolute_difference_in_changes_between_members_as_percent_of_their_mean_size": 3.7}, "LDA against r²SCAN+rVV10": {"on_each_member's_sign": {"agree": 3, "disagree": 0}, "on_each_pair's_order": {"agree": 3, "disagree": 0}, "mean_difference": -0.233, "mean_absolute_difference_as_percent_of_the_mean_size": 1.2, "mean_absolute_difference_in_changes_between_members_as_percent_of_their_mean_size": 18.5}}}]}